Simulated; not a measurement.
{"formula": "Cs2TiTeSe2", "space_group": "Cmcm", "property": "refractive index and optical absorption", "method": {"name": "r²SCAN+rVV10 by independent particles, moved to HSE06's gap, without excitons, local fields, phonons or spin–orbit coupling", "program": "dft", "known_error": "In our tests on 54 crystals with direct gaps over 1.2 eV, it missed the refractive index measured below the gap by 3% on average, while Abbe numbers were about a quarter too high, and absorption near the edge was often only half the measured."}, "notes": ["If p, d or f levels of Te form a band edge, spin–orbit coupling mixes them, which can brighten a weak or forbidden transition, though not one that parity forbids, and can shrink the spread between polarisations.", "The onsets share the error of HSE06's gap. In our tests on 150 semiconductors to which it gave 1 to 4 eV, HSE06 missed the measured gap by 0.3 eV on average, and was up to about 1 eV too narrow in ionic ones.", "Coordinates of k are in the reciprocal axes of the conventional cell.", "The remaining notes are on the crystal's structure and ground state.", "Without spin–orbit coupling, a narrow gap in r²SCAN+rVV10 of a compound of Sb, Te, Hg or Tl can be too wide as well as too narrow."], "caution": "Some of these results are doubtful; see the notes after them.", "structure": {"cell": {"a": 12.698, "b": 9.896, "c": 6.872}, "sites": [["Cs", "8g", 0.1602, 0.1774, 0.25], ["Ti", "4c", 0, 0.5709, 0.25], ["Te", "4c", 0, 0.8336, 0.25], ["Se", "8e", 0.3661, 0, 0]], "relaxed_in": "r²SCAN+rVV10", "starting_structure": "a guess, made by putting other elements into another crystal's structure, and relaxing or resizing it with learned potentials"}, "values": {"refractive_index_at_long_wavelengths": 2.45, "electronic_permittivity": 6.04, "refractive_index_at_589_nm": 2.56, "refractive_index_at_589_nm_by_polarisation": {"along a": 2.51, "along b": 2.94, "along c": 2.24}, "birefringence_at_long_wavelengths": 0.393, "birefringence_at_589_nm": 0.703, "abbe_number": null, "onset_of_direct_absorption_at_1_per_μm_eV": 1.71, "onset_above_band_gap_eV": 0.02, "onset_of_direct_absorption_at_10_per_μm_eV": 1.85, "direct_absorption_at_589_nm_per_μm": 8.9, "efficiency_of_an_ideal_solar_cell_0.5_μm_thick_by_direct_absorption_percent": 28.3}, "ground_state": {"method": "r²SCAN+rVV10", "program": "dft", "energy_above_hull_meV_per_atom": 0, "magnetic_order": "none"}, "notes_on_the_results": {"notes": ["Every transition is moved up by 0.55 eV, which makes the least direct gap 1.70 eV, as in HSE06. That is also its band gap.", "The transition across r²SCAN+rVV10's least direct gap, at the zone-boundary point k = (1, 0, 0), is weak: its Kane energy 2|p|²/m is 0.60 eV, as a mean over polarisations (0.00 along a, 0.00 along b and 1.8 along c). The first transition at that point whose mean Kane energy is 1 eV or more lies 0.69 eV higher.", "Some polarisation reaches 1 per μm at 1.70 eV, and at 2.41 eV all of them do, a spread of 0.71 eV. By axis, it is first reached at 2.04 eV along a, 2.41 eV along b and 1.70 eV along c.", "Up to 9 eV, the mean ε₂, smoothed by 0.1 eV, has 6 peaks, of which the lowest in energy and the most prominent are 3.2 at 1.9 eV, 6.6 at 3.0 eV, 5.4 at 4.7 eV and 5.4 at 6.8 eV.", "Light of 589 nm lies above the direct gap, so the index there is the real part of a complex one, which we haven't tested and which can change fast with the wavelength. The mean index rises by 0.2160 from 656 to 486 nm, for an Abbe number of 7.2, which doesn't count, since the crystal absorbs at or near those wavelengths.", "The mean indices, the absorption, its onsets and the efficiency are from n and k averaged over the three principal polarisations, whose permittivities are the eigenvalues of the complex tensor. The electronic permittivity is the mean of those eigenvalues in the static limit, and so needn't be the mean index squared. At 589 nm the three polarisations have indices of 2.24, 2.51 and 2.94, and coefficients 4πk/λ of 25, 1.4 and 0.20 per μm. Where the polarisations differ much, a real film or powder can be far from their mean, depending on its grains' size and orientation.", "Sunlight (AM1.5G) offers 22.5 mA/cm² above the band gap of 1.70 eV, of which a film 500 nm thick on a mirror, with no reflection at its front, absorbs 22.0. With only the radiative loss of a perfect absorber with that gap, a film's efficiency would be 28.3%.", "Spin–orbit coupling, which is left out, narrows the least direct gap by 0.05 eV, and may move the onsets by as much."]}, "run_times": {"this_property": ["HSE06 single point with band energies (12 atoms, 36 k-points, bands at 3 k-points): 16 s on 16 vCPUs (AMD EPYC).", "r²SCAN+rVV10 single point with independent-particle optics (12 atoms, 36 k-points, 162 bands, k·p interpolation between the k-points): 97 s on 4 vCPUs (Intel Xeon).", "r²SCAN+rVV10 single point with independent-particle optics (12 atoms, 36 k-points, 1 k-point for the optics, 31 empty bands): 55 s on 4 vCPUs (Intel Xeon).", "Together these used 14 vCPU-minutes."]}}